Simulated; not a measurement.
{"formula": "Ba8PtIn2", "space_group": "C2/m", "property": "Bader charges", "method": {"name": "r²SCAN, with Bader's analysis of the density", "program": "our DFT code", "known_error": "In our tests on over 100 crystals, our DFT code's and VASP's mean charges of an element differed by 0.01 e in the median, and by about 0.3 e at most, in perchlorates, where our DFT code's match a calculation with all the electrons."}, "notes": ["Sites are numbered by element in the order of the structure's list, and are given only where an element's atoms differ by 0.05 e or more.", "A range is over the atoms of one site, which the magnetic order or its distortion makes unlike.", "A Bader charge is not an oxidation state: in a salt it's usually smaller, and in an alloy it also counts how the atoms share the space.", "Our own script averages the atoms' charges, and gives any maximum of the density on a bond between two like atoms of a non-metal or metalloid to those atoms.", "Electrons between the atoms, as in an electride, count as an atom's unless the density has a maximum there.", "The values leave out spin–orbit coupling.", "The remaining notes are on the crystal's structure and ground state.", "r²SCAN can give a metal moments that are too large, or that the real one lacks, and can choose the wrong order."], "caution": "The crystal's structure or ground state is in some doubt; see the notes after the results.", "values": {"mean_charges_e": {"Ba": 0.73, "Pt": -1.86, "In": -1.99}, "charges_of_unlike_sites_e": {"Ba1": {"from": 0.3, "to": 0.38}, "Ba2": 0.89, "Ba3": 0.85, "Ba4": 0.83}, "mean_basin_volumes_Å3": {"Ba": 48.3, "Pt": 45.8, "In": 68.2}}, "structure": {"cell": {"a": 25.859, "b": 4.693, "c": 9.393, "beta": 93.7}, "sites": [["Ba", "4i", 0.1029, 0, 0.5274], ["Ba", "4i", 0.1218, 0, 0.0121], ["Ba", "4i", 0.2622, 0, 0.2889], ["Ba", "4i", 0.4892, 0, 0.7785], ["Pt", "2a", 0, 0, 0], ["In", "4i", 0.3411, 0, 0.7033]], "relaxed_in": "r²SCAN", "starting_structure": "a calculated one from the Alexandria database"}, "ground_state": {"method": "r²SCAN", "program": "our DFT code", "energy_above_hull_meV_per_atom": 62, "magnetic_order": "ferromagnetic", "kind_of_order_is_decided_in_this_method": false}, "notes_on_the_results": {"notes": ["The remaining notes are on the crystal's structure and ground state.", "The magnetic order is undecided, since a rougher run with opposed spins, which are slight within the atomic spheres, ended near or below parallel spins and wasn't followed up.", "A distortion to a lower symmetry shifts atoms by up to 0.06 Å, which is averaged out in the structure that is given."]}, "run_times": {"this_property": ["Our DFT code, r²SCAN single point with Bader charges, with its SCF unconverged (22 atoms, 120 k-points, spin-polarised): 21 min on 16 vCPUs (AMD EPYC).", "Our DFT code, r²SCAN single point with Bader charges (22 atoms, 120 k-points, spin-polarised): 31 min on 32 vCPUs (Intel Xeon).", "Together these used 22 vCPU-hours."]}}